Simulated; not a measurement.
{"series": "Core levels after a step on several surfaces: first AlMe₂(OiPr) monomer binds at X–H and loses Me as CH₄; and in this step H₂O replaces the grafted group's Me with OH, releasing CH₄", "what_changes": "the surface", "about": "These values are gathered from the members' own records, and the series may have further members that aren't given here. A pair of members is compared in the methods that have both. The methods disagree on it if two put it in opposite orders, each by more than any stated margin, and it's otherwise too close to tell if one is within that margin. Signs are counted likewise. A percentage is null where the mean size is within the margin. Agreement between methods doesn't show that they're right.", "quantities": [{"quantity": "Al 2p3/2 binding energy from the clean face's vacuum level, in eV", "methods_and_checks": ["Plane-wave PAW DFT in VASP 6.6.1, as the difference of total energies with and without a core hole, corrected on a surface for the hole's periodic images. Each functional takes the same structure, which r²SCAN+rVV10 in our DFT code relaxed, mostly from a learned potential's proposal. Each element's binding energies are tied to one measured line, so the functionals' agreement on their size shows little, and it's their changes between members that test them. The runs have a frozen core, and on our test molecules r²SCAN's 2p shifts of Al, Si, P and S were on average 6 to 7% larger than all-electron PySCF's, by up to 0.6 eV, and some metals' were off by as large a share or more. A small shift whose initial- and final-state parts nearly cancel can be off by a larger one. A member with unlike atoms of an element gives the sort that its note names. Unless the quantity names an element, that atom can be of another element from one member to the next, as the one that binds comes first. Outside metals each face has its own zero, its vacuum level, so a change of binding energy between faces includes that of their potentials, and spectra wouldn't show it as it stands. Members can differ in their site and coverage, and their own records have the known errors."], "members": [{"member": "amorphous InGaZnO₄ with 6.9 OH per nm²", "note": "2p3/2 of Al in C3H8AlO2, bonded to 2 O, and to 2 O of the surface; its sort is unchecked against measurements", "r²SCAN": 78.62, "HSE06": 78.61, "PBEsol": 78.43}, {"member": "amorphous Ta₂O₅ with 4.7 OH per nm²", "note": "2p3/2 of Al in C3H8AlO2, bonded to 2 O, and to 2 O of the surface; its sort is unchecked against measurements", "r²SCAN": 78.56, "HSE06": 78.56, "PBEsol": 78.37}, {"member": "hydroxylated hexagonal La₂O₃(0001), with 10.0 OH per nm²", "note": "2p3/2 of Al in C3H8AlO2, bonded to 2 O, and to 2 O of the surface; its own record has a doubt; its sort is unchecked against measurements. Its energy was slow to settle, as La₂O₃'s is without a hole too.", "r²SCAN": 77.22, "HSE06": 77.18, "PBEsol": 77.06}, {"member": "hydroxylated monoclinic HfO₂(-111), with 2.3 terminal OH and 2.3 bridging OH per nm²", "note": "2p3/2 of Al in C3H8AlO2, bonded to 2 O, and to 2 O of the surface; its sort is unchecked against measurements", "r²SCAN": 78.97, "HSE06": 78.95, "PBEsol": 78.8}, {"member": "hydroxylated α-Al₂O₃(0001), with 15.3 bridging OH per nm²", "note": "2p3/2 of Al in C3H8AlO2, bonded to 2 O, and to 3 O of the surface; its sort is unchecked against measurements", "r²SCAN": 77.86, "HSE06": 77.79, "PBEsol": 77.66}, {"member": "α-cristobalite SiO₂(101) with 4.9 single silanols per nm²", "note": "2p3/2 of Al in C3H8AlO2, bonded to 2 O, and to 2 O of the surface; its sort is unchecked against measurements", "r²SCAN": 79.91, "HSE06": 79.9, "PBEsol": 79.73}], "agreement": {"margin": 0.1, "all methods": {"on_each_member's_sign": {"agree": 6, "disagree": 0}, "on_each_pair's_order": {"agree": 14, "disagree": 0, "too_close_to_tell": 1}}, "HSE06 against r²SCAN": {"on_each_member's_sign": {"agree": 6, "disagree": 0}, "on_each_pair's_order": {"agree": 14, "disagree": 0, "too_close_to_tell": 1}, "mean_difference": -0.025, "mean_absolute_difference_as_percent_of_the_mean_size": 0.0, "mean_absolute_difference_in_changes_between_members_as_percent_of_their_mean_size": 2.7}, "PBEsol against r²SCAN": {"on_each_member's_sign": {"agree": 6, "disagree": 0}, "on_each_pair's_order": {"agree": 14, "disagree": 0, "too_close_to_tell": 1}, "mean_difference": -0.182, "mean_absolute_difference_as_percent_of_the_mean_size": 0.2, "mean_absolute_difference_in_changes_between_members_as_percent_of_their_mean_size": 1.6}}}, {"quantity": "O 1s binding energy from the clean face's vacuum level, in eV", "methods_and_checks": ["Plane-wave PAW DFT in VASP 6.6.1, as the difference of total energies with and without a core hole, corrected on a surface for the hole's periodic images. Each functional takes the same structure, which r²SCAN+rVV10 in our DFT code relaxed, mostly from a learned potential's proposal. Each element's binding energies are tied to one measured line, so the functionals' agreement on their size shows little, and it's their changes between members that test them. The runs have a frozen core, and on our test molecules r²SCAN's 2p shifts of Al, Si, P and S were on average 6 to 7% larger than all-electron PySCF's, by up to 0.6 eV, and some metals' were off by as large a share or more. A small shift whose initial- and final-state parts nearly cancel can be off by a larger one. A member with unlike atoms of an element gives the sort that its note names. Unless the quantity names an element, that atom can be of another element from one member to the next, as the one that binds comes first. Outside metals each face has its own zero, its vacuum level, so a change of binding energy between faces includes that of their potentials, and spectra wouldn't show it as it stands. Members can differ in their site and coverage, and their own records have the known errors."], "members": [{"member": "amorphous InGaZnO₄ with 6.9 OH per nm²", "note": "1s of O in C3H8AlO2, bonded to C and Al, and to Ga of the surface; its sort is unchecked against measurements", "r²SCAN": 537.09, "HSE06": 537.12, "PBEsol": 537.12}, {"member": "amorphous Ta₂O₅ with 4.7 OH per nm²", "note": "1s of O in C3H8AlO2, bonded to H and Al; its sort is unchecked against measurements", "r²SCAN": 535.87, "HSE06": 535.85, "PBEsol": 535.85}, {"member": "hydroxylated hexagonal La₂O₃(0001), with 10.0 OH per nm²", "note": "1s of O in C3H8AlO2, bonded to C and Al; its own record has a doubt; its sort is unchecked against measurements. Its energy was slow to settle, as La₂O₃'s is without a hole too.", "r²SCAN": 535.17, "HSE06": 535.14, "PBEsol": 535.25}, {"member": "hydroxylated monoclinic HfO₂(-111), with 2.3 terminal OH and 2.3 bridging OH per nm²", "note": "1s of O in C3H8AlO2, bonded to C and Al, and to Hf of the surface; its sort is unchecked against measurements", "r²SCAN": 536.76, "HSE06": 536.76, "PBEsol": 536.85}, {"member": "hydroxylated α-Al₂O₃(0001), with 15.3 bridging OH per nm²", "note": "1s of O in C3H8AlO2, bonded to C and Al; its sort is unchecked against measurements", "r²SCAN": 534.74, "HSE06": 534.67, "PBEsol": 534.9}, {"member": "α-cristobalite SiO₂(101) with 4.9 single silanols per nm²", "note": "1s of O in C3H8AlO2, bonded to C and Al; its sort is unchecked against measurements", "r²SCAN": 536.84, "HSE06": 536.82, "PBEsol": 536.97}], "agreement": {"margin": 0.1, "all methods": {"on_each_member's_sign": {"agree": 6, "disagree": 0}, "on_each_pair's_order": {"agree": 14, "disagree": 0, "too_close_to_tell": 1}}, "HSE06 against r²SCAN": {"on_each_member's_sign": {"agree": 6, "disagree": 0}, "on_each_pair's_order": {"agree": 14, "disagree": 0, "too_close_to_tell": 1}, "mean_difference": -0.0183, "mean_absolute_difference_as_percent_of_the_mean_size": 0.0, "mean_absolute_difference_in_changes_between_members_as_percent_of_their_mean_size": 3.3}, "PBEsol against r²SCAN": {"on_each_member's_sign": {"agree": 6, "disagree": 0}, "on_each_pair's_order": {"agree": 14, "disagree": 0, "too_close_to_tell": 1}, "mean_difference": 0.0783, "mean_absolute_difference_as_percent_of_the_mean_size": 0.0, "mean_absolute_difference_in_changes_between_members_as_percent_of_their_mean_size": 6.9}}}, {"quantity": "C 1s binding energy from the clean face's vacuum level, in eV", "methods_and_checks": ["Plane-wave PAW DFT in VASP 6.6.1, as the difference of total energies with and without a core hole, corrected on a surface for the hole's periodic images. Each functional takes the same structure, which r²SCAN+rVV10 in our DFT code relaxed, mostly from a learned potential's proposal. Each element's binding energies are tied to one measured line, so the functionals' agreement on their size shows little, and it's their changes between members that test them. The runs have a frozen core, and on our test molecules r²SCAN's 2p shifts of Al, Si, P and S were on average 6 to 7% larger than all-electron PySCF's, by up to 0.6 eV, and some metals' were off by as large a share or more. A small shift whose initial- and final-state parts nearly cancel can be off by a larger one. A member with unlike atoms of an element gives the sort that its note names. Unless the quantity names an element, that atom can be of another element from one member to the next, as the one that binds comes first. Outside metals each face has its own zero, its vacuum level, so a change of binding energy between faces includes that of their potentials, and spectra wouldn't show it as it stands. Members can differ in their site and coverage, and their own records have the known errors."], "members": [{"member": "amorphous InGaZnO₄ with 6.9 OH per nm²", "note": "1s of C in C3H8AlO2, bonded to H, O and 2 C; its sort is unchecked against measurements", "r²SCAN": 291.46, "HSE06": 291.58, "PBEsol": 291.4}, {"member": "amorphous Ta₂O₅ with 4.7 OH per nm²", "note": "1s of C in C3H8AlO2, bonded to H, O and 2 C; its sort is unchecked against measurements", "r²SCAN": 290.76, "HSE06": 290.82, "PBEsol": 290.79}, {"member": "hydroxylated hexagonal La₂O₃(0001), with 10.0 OH per nm²", "note": "1s of C in C3H8AlO2, bonded to H, O and 2 C; its own record has a doubt; its sort is unchecked against measurements. Its energy was slow to settle, as La₂O₃'s is without a hole too.", "r²SCAN": 290.47, "HSE06": 290.53, "PBEsol": 290.45}, {"member": "hydroxylated monoclinic HfO₂(-111), with 2.3 terminal OH and 2.3 bridging OH per nm²", "note": "1s of C in C3H8AlO2, bonded to H, O and 2 C; its sort is unchecked against measurements", "r²SCAN": 291.59, "HSE06": 291.66, "PBEsol": 291.58}, {"member": "hydroxylated α-Al₂O₃(0001), with 15.3 bridging OH per nm²", "note": "1s of C in C3H8AlO2, bonded to H, O and 2 C; its sort is unchecked against measurements", "r²SCAN": 290.3, "HSE06": 290.33, "PBEsol": 290.35}, {"member": "α-cristobalite SiO₂(101) with 4.9 single silanols per nm²", "note": "1s of C in C3H8AlO2, bonded to H, O and 2 C; its sort is unchecked against measurements", "r²SCAN": 291.72, "HSE06": 291.77, "PBEsol": 291.74}], "agreement": {"margin": 0.1, "all methods": {"on_each_member's_sign": {"agree": 6, "disagree": 0}, "on_each_pair's_order": {"agree": 13, "disagree": 0, "too_close_to_tell": 2}}, "HSE06 against r²SCAN": {"on_each_member's_sign": {"agree": 6, "disagree": 0}, "on_each_pair's_order": {"agree": 14, "disagree": 0, "too_close_to_tell": 1}, "mean_difference": 0.065, "mean_absolute_difference_as_percent_of_the_mean_size": 0.0, "mean_absolute_difference_in_changes_between_members_as_percent_of_their_mean_size": 4.6}, "PBEsol against r²SCAN": {"on_each_member's_sign": {"agree": 6, "disagree": 0}, "on_each_pair's_order": {"agree": 14, "disagree": 0, "too_close_to_tell": 1}, "mean_difference": 0.00167, "mean_absolute_difference_as_percent_of_the_mean_size": 0.0, "mean_absolute_difference_in_changes_between_members_as_percent_of_their_mean_size": 6.5}}}, {"quantity": "shift from the substrate's own line, of a surface atom that the species has changed, in eV", "methods_and_checks": ["Plane-wave PAW DFT in VASP 6.6.1, as the difference of total energies with and without a core hole, corrected on a surface for the hole's periodic images. Each functional takes the same structure, which r²SCAN+rVV10 in our DFT code relaxed, mostly from a learned potential's proposal. Each element's binding energies are tied to one measured line, so the functionals' agreement on their size shows little, and it's their changes between members that test them. The runs have a frozen core, and on our test molecules r²SCAN's 2p shifts of Al, Si, P and S were on average 6 to 7% larger than all-electron PySCF's, by up to 0.6 eV, and some metals' were off by as large a share or more. A small shift whose initial- and final-state parts nearly cancel can be off by a larger one. A member with unlike atoms of an element gives the sort that its note names. Unless the quantity names an element, that atom can be of another element from one member to the next, as the one that binds comes first. Outside metals each face has its own zero, its vacuum level, so a change of binding energy between faces includes that of their potentials, and spectra wouldn't show it as it stands. Members can differ in their site and coverage, and their own records have the known errors."], "members": [{"member": "amorphous InGaZnO₄ with 6.9 OH per nm²", "note": "1s of surface O bonded to Zn and Ga, and to Al of the species; its sort is unchecked against measurements", "r²SCAN": 0.58, "HSE06": 0.56, "PBEsol": 0.59}, {"member": "amorphous Ta₂O₅ with 4.7 OH per nm²", "note": "1s of surface O bonded to H and Ta, and to Al of the species; its sort is unchecked against measurements", "r²SCAN": 1.8, "HSE06": 1.74, "PBEsol": 1.65}, {"member": "hydroxylated hexagonal La₂O₃(0001), with 10.0 OH per nm²", "note": "1s of surface O bonded to 3 La, and to Al of the species; its own record has a doubt; its sort is unchecked against measurements. Its energy was slow to settle, as La₂O₃'s is without a hole too.", "r²SCAN": 0.88, "HSE06": 0.91, "PBEsol": 0.78}, {"member": "hydroxylated monoclinic HfO₂(-111), with 2.3 terminal OH and 2.3 bridging OH per nm²", "note": "1s of surface O bonded to 2 Hf, and to Al of the species; its sort is unchecked against measurements", "r²SCAN": 0.06, "HSE06": 0.06, "PBEsol": 0.04}, {"member": "hydroxylated α-Al₂O₃(0001), with 15.3 bridging OH per nm²", "note": "1s of surface O bonded to 2 Al, and to Al of the species; its sort is unchecked against measurements", "r²SCAN": -0.39, "HSE06": -0.39, "PBEsol": -0.38}, {"member": "α-cristobalite SiO₂(101) with 4.9 single silanols per nm²", "note": "1s of surface O bonded to Si, and to Al of the species; its sort is unchecked against measurements", "r²SCAN": -1.04, "HSE06": -1.05, "PBEsol": -0.99}], "agreement": {"margin": 0.1, "all methods": {"on_each_member's_sign": {"agree": 5, "disagree": 0, "too_close_to_tell": 1}, "on_each_pair's_order": {"agree": 15, "disagree": 0}}, "HSE06 against r²SCAN": {"on_each_member's_sign": {"agree": 5, "disagree": 0, "too_close_to_tell": 1}, "on_each_pair's_order": {"agree": 15, "disagree": 0}, "mean_difference": -0.01, "mean_absolute_difference_as_percent_of_the_mean_size": 2.5, "mean_absolute_difference_in_changes_between_members_as_percent_of_their_mean_size": 2.8}, "PBEsol against r²SCAN": {"on_each_member's_sign": {"agree": 5, "disagree": 0, "too_close_to_tell": 1}, "on_each_pair's_order": {"agree": 15, "disagree": 0}, "mean_difference": -0.0333, "mean_absolute_difference_as_percent_of_the_mean_size": 7.2, "mean_absolute_difference_in_changes_between_members_as_percent_of_their_mean_size": 7.3}}}]}